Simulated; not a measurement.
{"material": "amorphous SiO₂/largely crystalline HfO₂ with an oxide layer of 75% La and 25% B", "family": "dipole layers between amorphous silica and largely crystalline hafnia", "design": {"dopant": "B", "codopant": "La", "share": 75}, "added_cations_1e14_per_cm2": {"B": 1.81, "La": 5.44}, "method": "Learned potentials made this structure. NEP89 quenched the two films, and PET-MAD relaxed them, and then, with every mass set to 25 u, melted the middle of the stack at 5000 K, held it at 3200 K for 4.5 ps, cooled it to 1400 K in 9 ps and then to 100 K, and relaxed it. r²SCAN in our DFT code at 500 eV (PAW, Γ point, dipole correction) then relaxed it for up to 12 steps, towards 0.12 eV/Å. Atoms tagged 0 stayed where the potentials put them, and those tagged 2 moved as one body. The undoped stacks' and crystalline oxides' values were calculated beforehand in our DFT code, with the same PAW files. A threshold shift is the vacuum step of a blank, which is the same stack with a layer of HfO₂, less this stack's.", "check_against_measurements": {"summary": "This method missed its check against measured shifts twice. At first, against the stack with no layer, only three of La, Al, Y, Mg and Sc had the right sign, where four were asked. The blank was brought in after that, and Ti, Ta, Sr and three lanthanides were tried, the last with Y standing in for them in the melt. Differences between layers were then 0.32 V off (root mean square), where 0.25 was allowed and predicting no change gives 0.44. Against the blank, ten of the 11 shifts were too negative, and two of the three measured as positive weren't reproduced. The most negative shift was about twice the largest reported for it, and for the four new elements with negative measured shifts, differences were no better than predicting none. So the check supports a large change's direction, and not its size. Most measured doses are unknown, and two values are inferred from abstracts. The other elements, and the gap, thickness and energy, are unchecked.", "properties": {"threshold shift": {"bar": "missed, with differences between layers 0.32 V off, where 0.25 was allowed and predicting no change gives 0.44, and two of three measured positive shifts not reproduced", "least_change_taken_as_resolved": "0.75 V"}}}, "limits": "There is no silicon channel, gate metal or fixed charge, and the layer was put at the interface by hand. The potentials have no explicit long-range electrostatics. PET-MAD's energies favour large dipoles more than r²SCAN's do, so it probably exaggerates differences between layers. The slab's free faces can set its gap. The melt's height is fixed by an assumed volume for each oxide, which the added thickness mostly repeats.", "zero_of_the_shifts": "The blank only adds HfO₂ to HfO₂, which should shift nothing, yet its vacuum step lies 0.26 ± 0.05 V from that of the stack with no layer, for an unknown cause. So the zero of these shifts is unsure by about that much, and those from the blank were mostly more negative than the measured ones.", "cells": 127, "threshold_shift_V": {"mean": -0.609, "standard_error": 0.068}, "added_thickness_angstrom": {"mean": 2.711, "standard_error": 0.025}, "slab_gap_r2SCAN_plus_HSE06_opening_eV": {"mean": 5.064, "standard_error": 0.044}, "energy_per_cation_from_crystalline_oxide_eV": {"mean": -0.478, "standard_error": 0.031}, "single_cells_shifts_V": [-0.19, -0.94, 0.13, -1.36, -1.96, 0.69, -0.75, -0.84, -1.21, -1.95, -0.23, -0.47, -1.44, -0.9, -0.37, -0.2, -1.91, -0.82, 0.15, -0.77, -0.57, -1.0, -0.47, 0.73, -2.29, 0.08, -0.2, -1.1, -0.52, -1.42, -0.37, -1.59, -0.74, -0.95, 0.15, -1.14, -0.3, 0.05, -2.23, -0.25, -0.82, 0.36, -0.62, -1.96, -1.15, -0.01, -0.19, 1.03, -0.68, -0.25, -0.6, -0.94, -2.73, -0.24, 1.31, 1.13, -1.07, -0.25, 0.71, 0.75, -0.49, -0.59, 0.33, -0.69, -0.07, 0.17, -1.28, -0.21, -1.65, -1.05, 0.33, 0.27, 0.66, -1.44, -1.06, -0.65, 0.28, -1.01, -1.15, 0.3, -0.88, -1.03, -2.02, -0.97, -0.72, -0.3, -0.56, -0.56, -1.21, -1.67, 0.38, -0.78, 0.04, -0.84, -1.19, -1.0, -1.36, 0.15, -0.78, -0.37, -1.45, -1.61, -0.87, -0.66, -0.42, -0.57, -0.37, -0.27, 0.13, -0.09, -0.73, 0.49, -0.79, 0.29, -2.07, -1.8, -1.21, 0.78, -0.78, -0.39, -0.06, 0.07, -0.48, -0.81, -0.77, -0.95, -1.55], "report": "Means over 127 cells, each ± its standard error. Of its oxygens, 25% also bind Si and 46% Hf. Its depths have a standard deviation of 1.7 Å.\nLa: effective coordination number 5.4, with La–O bonds of 2.43 Å. Of its oxygens, 41% also bind Si and 59% Hf. Its depths have a standard deviation of 1.9 Å.\nAgainst the stack with no layer, Si–O–Si bridges change by −1.8 ± 0.2 a cell, and oxygens on just one Si by +3.6 ± 0.4. Against the blank, whose HfO₂ itself opens about two bridges, they change by +0.3 ± 0.2 and −0.5 ± 0.4.\nThickness added to the stack with no layer: +2.71 ± 0.02 Å. The melt was held 2.77 Å taller, by an assumed 38.2 Å³ for each added cation with its oxygen, so this thickness mostly repeats an input.\nGap of the whole slab: 5.06 ± 0.04 eV, against 5.09 in the blank. It is r²SCAN's mean of 4.00 eV, plus the 1.07 eV that HSE06 adds in 4 of the cells.\nIn r²SCAN the highest filled state lies 94% on O, with 32% in the two unmelted outer layers. In r²SCAN the lowest empty state lies 43% on O, 36% on Hf, 17% on La, with 51% in the two unmelted outer layers. A state's shares are as our DFT code divides it among the atoms, and another division would give other shares.\nEnergy to take in a cation from B₂O₃ (space group 152, relaxed in r²SCAN in VASP) and La₂O₃ (space group 164, relaxed in r²SCAN in VASP): −0.48 ± 0.03 eV. It includes what the fast quench leaves in the glass.\nr²SCAN's root mean square force on the melted atoms was 0.19 eV/Å before it relaxed them. The largest force left in a cell has a median of 0.10 eV/Å, and is at most 0.98.", "run_times": ["melt and quench of 2 cells with the learned potential PET-MAD, 64 runs (164 atoms): 2,073 to 5,187 s each on 4 vCPUs (AMD EPYC, Intel Xeon).", "r²SCAN relaxation in our DFT code, 127 runs (164 atoms): 141 to 1,256 s each on 16 vCPUs (AMD EPYC, Intel Xeon).", "HSE06 single point in our DFT code, 4 runs (164 atoms): 614 to 1,033 s each on 16 vCPUs (Intel Xeon)."]}